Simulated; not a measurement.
{"title": "Co-reactant's ligand exchange, on hydroxylated β-Ga₂O₃(010), with 5.8 terminal OH and 5.8 bridging OH per nm²: first SnI₄ binds at O–H and loses I as HI; and in this step H₂O replaces the grafted group's I with OH, releasing HI", "sort": "co-reactant's ligand exchange", "process": "Steps of this sort occur in a co-reactant's half-cycle of atomic layer deposition. These molecules and this surface are one of many combinations that were calculated for comparison, and need not be a working process.", "equation": "O–SnI₃* + H₂O → O–SnI₂(OH)* + HI", "notation": "A star marks what is bound to the surface. The atoms before a grafted atom count the surface's hydrogens that its ligands have taken, and it may be bonded to more.", "surface": "hydroxylated β-Ga₂O₃(010), with 5.8 terminal OH and 5.8 bridging OH per nm², carrying the product of O–H* + SnI₄ → O–SnI₃* + HI. Its Sn atom is bonded to one O and two OH of the face's own", "molecules": ["SnI₄, tin tetraiodide", "H₂O, water", "HI, hydrogen iodide"], "series": [{"series": "on several surfaces: first SnI₄ binds at X–H and loses I as HI; and in this step H₂O replaces the grafted group's I with OH, releasing HI", "what_changes": "the surface", "here": "hydroxylated β-Ga₂O₃(010), with 5.8 terminal OH and 5.8 bridging OH per nm²"}, {"series": "on hydroxylated β-Ga₂O₃(010), with 5.8 terminal OH and 5.8 bridging OH per nm²: first SnL₄ binds at O–H and loses L as HL; and in this step H₂O replaces the grafted group's L with OH, releasing HL", "what_changes": "the ligand L", "here": "I"}], "method": {"slab": "The slab was cut from the bulk crystal, with 6 planes, of which the lowest 2 are held. Water was split on it, at places that were sought with the learned potential PET-MAD and ranked in r²SCAN+rVV10. Its back has the same ending, which is held too. The cell has r²SCAN+rVV10's own lattice constants. For this record DFT relaxed all but the 64 held atoms of the slab's 171 (Ga₄₈SnH₃₁O₈₈I₃), in a periodic cell of 11.59 by 12.21 Å at 104° (1.37 nm²) that is 30 Å high.", "dft": "Plane-wave PAW DFT in our DFT code, with a cutoff of 540 eV (around which the plane waves fade out), the Γ point alone, Gaussian smearing of 0.01 eV and a dipole correction. Each gas is one molecule in a box, at the same cutoff. Structures were converged on r²SCAN+rVV10's own forces, to 0.03 eV/Å unless a doubt says otherwise, by our optimiser, in which a learned potential only chooses the next point. Each energy is then a single point with a search for lower electronic states, magnetic ones included. The values in HSE06-D3(BJ), rev-vdW-DF2, RPBE and ωB97M-V are such single points on r²SCAN+rVV10's structures, and not those methods' own minima or saddles. RPBE has no dispersion term, so can put a state that dispersion binds, as it does a large adsorbed molecule, far too high.", "search": "Paths were searched with the potential PET-MAD (PET-MAD-S 1.6, learned from r²SCAN without spin), with D3(BJ) added. From 10 choices of reacting atoms it relaxed 265 poses with the bonds half made, tried to climb from 39 of them to saddles, and drove the bonds from 20 other starts, and found 13 paths, repeats included. The choices were of these sorts: at the grafted Sn, with the molecule's hydrogen going straight to the I; at the grafted Sn, with the molecule's proton passed on by an OH bonded to two Ga; at the grafted Sn, with the molecule's proton passed on by an OH bonded to one Ga; at the grafted Sn, with the molecule's proton passed on by an OH bonded to one Ga and one Sn. A second learned potential made 187 further searches for saddles and relaxed 200 poses of the adsorbed gas. 6 of the lowest paths were then tried in DFT. The record gives one that runs downhill from the gas if there is one, and otherwise the lowest, preferring those without side reactions. Each saddle has a negative curvature in DFT, and was followed down on both sides. A lower path, or another reaction altogether, may exist. Any barrier between the gas and the path's start wasn't searched for in DFT.", "zero_point_terms": "They are harmonic, from the vibrations of 12 atoms at and around the reacting bonds, with all the others held. Each is for r²SCAN+rVV10's own states, and needn't suit a method whose value is between others.", "warnings": "The optimiser's points go through the program's interface for dynamics, which can warn of a trajectory's energy whenever the search jumps to an unrelated structure. A real change of electronic state at a given structure shows against its single point, and is then listed as a doubt."}, "known_errors": ["This sort of step missed our check against measurements. Against 4 measured apparent activation energies, of silanes with silica's OH and of water with Al–CH₃, with zero-point terms added, r²SCAN+rVV10 was off by 0.27 eV on average (31% of their mean size), and too low in 2. On the same structures the error was 0.26 eV (30%) in HSE06-D3(BJ), 0.28 eV (33%) in rev-vdW-DF2, 0.48 eV (56%) in RPBE. Of 5 differences over 0.3 eV between those cases, r²SCAN+rVV10 had the right sign in 3, and was off by 0.45 eV (55%) on average. One reference was measured in supercritical CO₂, and one is our slope through two measured rates. No barrier of a metal precursor, or on a nitride, was checked. As a rough test of energies, one molecule's ligand exchanges in r²SCAN+rVV10 released this share of a whole cycle's measured heat, which includes the film's condensation: 72% for Al₂O₃.", "In 97 random steps of this kind, searched with one potential, a second search with twice the tries found a path more than 0.1 eV lower, or one with no barrier, in 16, where barriers averaged 0.9 eV. Three slower ones hadn't ended, and neither search can find a mechanism that wasn't among its routes.", "On our structures, mostly of non-metals, VASP's single points repeated 133 of r²SCAN+rVV10's barriers to 0.008 eV on average (1% of their mean size), and 159 reaction energies to 0.012 eV (1%). A finer k-mesh moved such values by under 0.01 eV on average (under 1%), and by 0.17 eV at most.", "Energies are electronic ones, extrapolated to no smearing, with no zero-point, thermal or entropy terms and no spin–orbit coupling. They hold for this slab and coverage, and the slab's size wasn't varied for this case."], "doubts": ["Some of these results are doubtful; see the notes after them."], "reacting_bonds": {"site_and_mechanism": "at the grafted Sn, with the molecule's hydrogen going straight to the I", "bonds_to_form": ["H173–I170", "Sn168–O172"], "bonds_to_break": ["O172–H173"], "bonds_free_to_break_or_stay": ["Sn168–I170"]}, "outcome": "Two saddles were found on the path. After that the atoms had to be dragged into the product's bonding, and fell out of it when they were let go, so the path's end is no minimum. The path's largest rise is from the adsorbed complex to the products apart.", "values": [{"quantity": "barrier, for a part of the step"}, {"quantity": "saddle's energy from the gas, for a part of the step"}, {"quantity": "largest rise", "definition": "Each method's own largest rise from one state to a later one, between the reactants and the products, among the states that it calculated. In r²SCAN+rVV10 it's from the adsorbed complex to the products apart.", "eV": {"r²SCAN+rVV10": 1.56, "HSE06-D3(BJ)": 1.71, "rev-vdW-DF2": 1.45, "RPBE": 1.13, "ωB97M-V": 1.56}, "agreement": "The slab's 4 methods with dispersion span 0.26 eV, or 17% of r²SCAN+rVV10's value.", "zero_point_term_to_add_eV": {"r²SCAN+rVV10": -0.18}}, {"quantity": "adsorption energy", "definition": "The energy of the adsorbed complex less that of the reactants apart. It's negative where the gas binds, before it reacts. Only places near the reacting sites were searched.", "eV": {"r²SCAN+rVV10": -0.98, "HSE06-D3(BJ)": -0.83, "rev-vdW-DF2": -0.81, "RPBE": -0.25, "ωB97M-V": -0.88}, "agreement": "The slab's 4 methods with dispersion agree on the sign, and span 0.17 eV, or 17% of r²SCAN+rVV10's value. RPBE, without dispersion, has the same sign as r²SCAN+rVV10.", "zero_point_term_to_add_eV": {"r²SCAN+rVV10": 0.11}}, {"quantity": "reaction energy", "definition": "The energy of the products apart less that of the reactants apart. It's negative where the step releases energy. The surface after was relaxed from this path's end, and may not be in its lowest form.", "eV": {"r²SCAN+rVV10": 0.59, "HSE06-D3(BJ)": 0.89, "rev-vdW-DF2": 0.64, "RPBE": 0.56, "ωB97M-V": 0.68}, "agreement": "The slab's 4 methods with dispersion agree on the sign, and span 0.30 eV, or 51% of r²SCAN+rVV10's value. RPBE, without dispersion, has the same sign as r²SCAN+rVV10.", "zero_point_term_to_add_eV": {"r²SCAN+rVV10": -0.06}}, {"quantity": "reaction energy to the lowest product found", "definition": "The same equation's energy, to the lowest product of a separate search over sites and conformers, which a learned potential proposed and DFT relaxed. No path to that product was calculated. This case's series take this value. Its route or site, before it relaxed: at the grafted Sn, with the molecule's hydrogen going straight to the I. In it Sn168 is bonded to O135, O172, O152, O154, I170 and I171; O172 is bonded to H174, Sn168 and Ga126.", "eV": {"r²SCAN+rVV10": 0.41, "HSE06-D3(BJ)": 0.71, "rev-vdW-DF2": 0.45, "RPBE": 0.33, "ωB97M-V": 0.43}, "agreement": "The slab's 4 methods with dispersion agree on the sign, and span 0.30 eV, or 73% of r²SCAN+rVV10's value. RPBE, without dispersion, has the same sign as r²SCAN+rVV10."}], "notes": ["Where two minima follow each other on the path, the saddle between them wasn't located. They can differ in conformation or in bonding.", "No rate is given, since the barrier or the vibrations that were calculated don't support one."], "states": {"about": "All of these are r²SCAN+rVV10's, unless a key names another method. An atom's number is its place in the cell, and a bonded neighbour is any atom within about 1.3 times the sum of the covalent radii, which at a saddle can be a mere contact. Energies count from the surface before the step, with any arriving gas far away. An imaginary wavenumber is from DFT's curvature along a direction that the optimiser's model gave, so its size is a lower limit. Stiff vibrations are the harmonic ones above 1300 cm⁻¹, of the atoms around the reacting bonds alone. A slab's gap and edges are those of the whole thin slab at its k-points, surface states and underside included, so they aren't the material's own. Where a molecule has no bound empty level, its LUMO is a state of its box. The dipole is the whole cell's, and is positive where its positive end is on top.", "in_order": [{"state": "the surface before the step", "is": "a minimum", "lengths_Å": {"Sn168–I170": 2.8}, "stiff_vibrations_per_cm": [3747, 3760], "bonded_neighbours_Å": {"Sn168": "O135 2.08, O152 2.16, O154 2.20, I171 2.76, I169 2.80, I170 2.80", "I170": "Sn168 2.80"}, "bader_charges_e": {"Sn168": 1.92, "I170": -0.42}, "gap_eV": {"r²SCAN+rVV10": 2.61, "HSE06-D3(BJ)": 3.3}, "band_edges_from_the_vacuum_eV": {"r²SCAN+rVV10": {"highest_filled": -6.84, "lowest_empty": -4.23}, "HSE06-D3(BJ)": {"highest_filled": -7.28, "lowest_empty": -3.98}}, "dipole_e_Å": -0.44}, {"state": "the arriving gas", "is": "a molecule of H₂O", "lengths_Å": {"O172–H173": 0.96}, "stiff_vibrations_per_cm": [1642, 3811, 3913], "bonded_neighbours_Å": {"O172": "H173 0.96, H174 0.96", "H173": "O172 0.96"}, "bader_charges_e": {"O172": -1.13, "H173": 0.57}, "homo_lumo_gap_eV": {"r²SCAN+rVV10": 7.22, "HSE06-D3(BJ)": 7.97}}, {"state": "the adsorbed complex", "is": "a minimum off the path, the lowest that was found with the gas whole, which may lie at another site", "energy_eV": -0.98, "lengths_Å": {"O172–H173": 0.96, "O172–Ga128": 2.19, "H174–O154": 1.97}, "stiff_vibrations_per_cm": [1614, 3502, 3685, 3769, 3803], "bonded_neighbours_Å": {"Ga128": "O155 1.86, O130 1.89, O108 1.95, O136 2.03, O111 2.07, O172 2.19", "O154": "H160 0.97, Ga127 1.99, Sn168 2.21", "O172": "H173 0.96, H174 0.98, Ga128 2.19", "H173": "O172 0.96", "H174": "O172 0.98"}, "bader_charges_e": {"Ga128": 2.04, "O154": -1.25, "O172": -1.22, "H173": 0.61, "H174": 0.64, "sum over the atoms from the gas": 0.03}, "gap_eV": {"r²SCAN+rVV10": 2.58, "HSE06-D3(BJ)": 3.26}, "dipole_e_Å": -0.39, "other_bonds_since_the_reactants": "Ga128–O172 formed"}, {"state": "the path's start", "is": "a minimum", "energy_eV": -0.17, "lengths_Å": {"H173–I170": 2.88, "Sn168–O172": 4.36, "O172–H173": 0.96, "Sn168–I170": 2.85}}, {"state": "saddle 1", "is": "a saddle", "energy_eV": 0.41, "lengths_Å": {"H173–I170": 2.63, "Sn168–O172": 2.56, "O172–H173": 0.97, "Sn168–I170": 3.25}, "angles_deg": {"O172–H173–I170": 112, "Sn168–I170–H173": 61, "H173–O172–Sn168": 110, "I170–Sn168–O172": 64}, "imaginary_wavenumber_per_cm": 37, "stiff_vibrations_per_cm": [1549, 3650, 3703, 3712, 3800], "bonded_neighbours_Å": {"Sn168": "O154 2.10, O135 2.10, O152 2.16, O172 2.56, I169 2.80, I171 2.86, I170 3.25", "I170": "Ga127 3.20, Sn168 3.25", "O172": "H174 0.97, H173 0.97, Sn168 2.56", "H173": "O172 0.97"}, "bader_charges_e": {"Sn168": 2.05, "I170": -0.57, "O172": -1.2, "H173": 0.6}, "gap_eV": {"r²SCAN+rVV10": 1.87, "HSE06-D3(BJ)": 2.52}, "dipole_e_Å": -0.17}, {"state": "intermediate 1", "is": "a minimum", "energy_eV": 0.15, "lengths_Å": {"H173–I170": 2.25, "Sn168–O172": 2.32, "O172–H173": 1.01, "Sn168–I170": 4.54}}, {"state": "saddle 2", "is": "a saddle", "energy_eV": 0.17, "lengths_Å": {"H173–I170": 2.14, "Sn168–O172": 2.22, "O172–H173": 1.03, "Sn168–I170": 4.72}, "angles_deg": {"O172–H173–I170": 178, "Sn168–I170–H173": 24, "H173–O172–Sn168": 123, "I170–Sn168–O172": 35}, "imaginary_wavenumber_per_cm": 15, "stiff_vibrations_per_cm": [1557, 2617, 3537, 3721, 3735], "bonded_neighbours_Å": {"Sn168": "O135 2.06, O154 2.12, O152 2.15, O172 2.22, I171 2.74, I169 2.84", "I170": "none", "O172": "H174 0.97, H173 1.03, Sn168 2.22", "H173": "O172 1.03"}, "bader_charges_e": {"Sn168": 2.15, "I170": -0.63, "O172": -1.23, "H173": 0.57}, "gap_eV": {"r²SCAN+rVV10": 1.88, "HSE06-D3(BJ)": 2.53}, "dipole_e_Å": -0.56}, {"state": "intermediate 2", "is": "a minimum", "energy_eV": 0.0, "lengths_Å": {"H173–I170": 2.1, "Sn168–O172": 2.17, "O172–H173": 1.04, "Sn168–I170": 4.63}}, {"state": "the path's end", "is": "no minimum, but the point to which the atoms were dragged", "energy_eV": 0.38, "lengths_Å": {"H173–I170": 1.62, "Sn168–O172": 2.13, "O172–H173": 3.45, "Sn168–I170": 5.45}, "other_bonds_since_the_reactants": "Ga127–O172 formed"}, {"state": "the surface after the step", "is": "a minimum", "lengths_Å": {"Sn168–O172": 2.13}, "stiff_vibrations_per_cm": [3767, 3769, 3786], "bonded_neighbours_Å": {"Sn168": "O135 2.04, O154 2.12, O172 2.13, O152 2.16, I171 2.72, I169 2.83", "O172": "H174 0.97, Ga127 2.08, Sn168 2.13"}, "bader_charges_e": {"Sn168": 2.15, "O172": -1.23}, "gap_eV": {"r²SCAN+rVV10": 3.01, "HSE06-D3(BJ)": 3.79}, "band_edges_from_the_vacuum_eV": {"r²SCAN+rVV10": {"highest_filled": -6.9, "lowest_empty": -3.9}, "HSE06-D3(BJ)": {"highest_filled": -7.35, "lowest_empty": -3.56}}, "dipole_e_Å": -0.35, "other_bonds_since_the_reactants": "Ga127–O172 formed"}, {"state": "the leaving gas", "is": "a molecule of HI", "lengths_Å": {"H173–I170": 1.61}, "stiff_vibrations_per_cm": [2318], "bonded_neighbours_Å": {"I170": "H173 1.61", "H173": "I170 1.61"}, "bader_charges_e": {"I170": 0.06, "H173": -0.06}, "homo_lumo_gap_eV": {"r²SCAN+rVV10": 5.62, "HSE06-D3(BJ)": 6.2}}]}, "structures": {"about": "Positions in Å of the reacting groups and the atoms that hold them, with the vacuum along +z. The slab is periodic in its plane, so two bonded atoms may be printed a cell apart. The minima and saddles are r²SCAN+rVV10's.", "the path's start": "Ga127 5.54 7.87 15.50; O135 5.80 5.98 15.74; O152 4.10 4.21 17.10; O154 4.43 7.59 17.08; Sn168 5.40 5.80 17.77; I169 7.24 3.72 18.27; I170 7.29 7.76 18.61; I171 3.93 5.74 20.10; O172 7.54 5.40 21.55; H173 7.66 6.17 20.98; H174 6.59 5.33 21.65", "saddle 1": "Ga127 5.60 7.88 15.56; O135 5.71 5.97 15.80; O152 4.22 3.97 16.96; O154 4.36 7.69 17.11; Sn168 5.01 5.80 17.77; I169 6.94 4.00 18.68; I170 7.37 7.99 18.22; I171 2.51 5.52 19.14; O172 5.18 6.81 20.12; H173 6.10 7.03 20.32; H174 4.84 6.23 20.81", "saddle 2": "Ga127 5.64 7.86 15.51; O135 5.72 5.91 15.78; O152 4.12 3.99 17.04; O154 5.10 7.73 17.34; Sn168 5.25 5.66 17.77; I169 7.12 3.60 18.35; I170 7.95 9.34 18.98; I171 3.20 5.84 19.57; O172 6.52 6.54 19.37; H173 6.99 7.44 19.26; H174 7.19 5.92 19.70", "the surface after the step": "Ga127 5.65 7.87 15.61; O135 5.63 5.90 15.64; O152 3.97 4.28 17.20; O154 4.22 7.58 16.99; Sn168 5.33 5.89 17.65; I169 7.28 3.95 18.29; I171 4.42 6.23 20.19; O172 6.71 7.48 17.35; H174 7.59 7.14 17.18"}, "notes_on_the_results": {"doubts": ["The path's start lies 0.80 eV above the adsorbed complex. No path up to it was converged, so a higher saddle may lie there. Or a much easier way may start from that complex.", "In the adsorbed complex, from which the barrier counts, the gas is bonded to Ga128 and not to the reacting site. It binds there by 0.98 eV in r²SCAN+rVV10, so much of that value may be its release, and not the reaction's own barrier."]}, "run_times": ["search for the lowest product with the learned potential PET-MAD and D3(BJ), 2 runs (173 to 174 atoms): 613 to 1,005 s each on 16 vCPUs (AMD EPYC).", "first guesses at the step's saddles with the learned potential PET-MAD and D3(BJ), 2 runs (173 to 174 atoms): 586 to 811 s each on 16 vCPUs (AMD EPYC).", "relaxations with a learned potential, and not DFT, 3 runs (171 to 174 atoms): 36 to 51 s each on one shared H100.", "checks of the proposed structures with the learned potential PET-MAD and D3(BJ), 3 runs (173 to 174 atoms): 49 to 965 s each on 8 vCPUs (AMD EPYC, Intel Xeon).", "r²SCAN+rVV10 relaxation in our DFT code, with the learned potential PET-MAD choosing the steps, 15 runs (168 to 174 atoms): 39 to 229 s each on 16 vCPUs (AMD EPYC, Intel Xeon).", "r²SCAN+rVV10 single point in our DFT code, with a search for lower electronic states, 21 runs (168 to 174 atoms): 55 to 274 s each on 16 vCPUs (AMD EPYC, AMD EPYC 9755, Intel Xeon, Intel Xeon 6975P-C).", "r²SCAN+rVV10 relaxation of a molecule in our DFT code, with the learned potential PET-MAD choosing the steps, 3 runs (2 to 5 atoms): 12 to 23 s each on 8 vCPUs (AMD EPYC, Intel Xeon).", "r²SCAN+rVV10 single point of a molecule in our DFT code, with a search for lower electronic states, 3 runs (2 to 5 atoms): 15 to 61 s each on 8 vCPUs (AMD EPYC, AMD EPYC 9755, Intel Xeon).", "relaxations with the learned potential PET-MAD and D3(BJ), 2 runs (171 to 172 atoms): 118 to 203 s each on 16 vCPUs (AMD EPYC, Intel Xeon).", "search for the step's paths with the learned potential PET-MAD and D3(BJ) (174 atoms): 11,379 s on 16 vCPUs (AMD EPYC).", "searches for saddles and their ends with a learned potential, and not DFT, 3 runs (174 atoms): 53 to 676 s each on one shared H100.", "turning groups about their bonds, with no energies: 4 s on 4 vCPUs (AMD EPYC).", "r²SCAN+rVV10 search for saddles and their ends in our DFT code, with the learned potential PET-MAD choosing the steps (174 atoms): 4,997 s on 16 vCPUs (AMD EPYC).", "rev-vdW-DF2 single point in our DFT code, with a search for lower electronic states, 2 runs (171 to 172 atoms): 75 to 123 s each on 16 vCPUs (AMD EPYC, Intel Xeon).", "RPBE single point in our DFT code, with a search for lower electronic states, 2 runs (171 to 172 atoms): 66 to 71 s each on 16 vCPUs (AMD EPYC, Intel Xeon).", "HSE06-D3(BJ) single point in our DFT code, with a search for lower electronic states, 2 runs (171 to 172 atoms): 20 s each on one H100.", "ωB97M-V single point in our DFT code, with a search for lower electronic states, 2 runs (171 to 172 atoms): 1,068 to 1,102 s each on 16 vCPUs (AMD EPYC).", "rev-vdW-DF2 single point of a molecule in our DFT code, with a search for lower electronic states, 2 runs (2 to 3 atoms): 11 to 12 s each on 8 vCPUs (AMD EPYC).", "RPBE single point of a molecule in our DFT code, with a search for lower electronic states, 2 runs (2 to 3 atoms): 6 s each on 8 vCPUs (AMD EPYC, AMD EPYC 9755).", "HSE06-D3(BJ) single point of a molecule in our DFT code, with a search for lower electronic states, 2 runs (2 to 3 atoms): 12 to 18 s each on 8 vCPUs (AMD EPYC, AMD EPYC 9755).", "ωB97M-V single point of a molecule in our DFT code, with a search for lower electronic states, 2 runs (2 to 3 atoms): 34 to 73 s each on 8 vCPUs (AMD EPYC, AMD EPYC 9755).", "rev-vdW-DF2 single points on 4 structures in our DFT code, with a search for lower electronic states (174 atoms): 395 s on 16 vCPUs (Intel Xeon).", "RPBE single points on 4 structures in our DFT code, with a search for lower electronic states (174 atoms): 419 s on 16 vCPUs (Intel Xeon).", "HSE06-D3(BJ) single points on 4 structures in our DFT code, with a search for lower electronic states (174 atoms): 76 s on one H100.", "ωB97M-V single points on 4 structures in our DFT code, with a search for lower electronic states (174 atoms): 10,909 s on 16 vCPUs (Intel Xeon).", "r²SCAN+rVV10 force constants by finite differences in our DFT code, 5 runs (171 to 174 atoms): 772 to 3,633 s each on 16 vCPUs (AMD EPYC, AMD EPYC 9755, Intel Xeon).", "r²SCAN+rVV10 force constants by finite differences in our DFT code, 2 runs (2 to 3 atoms): 35 to 38 s each on 8 vCPUs (AMD EPYC, AMD EPYC 9755)."]}